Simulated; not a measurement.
{"material": "ZrO2 with Ca on 6.25% of the cation sites and compensating vacancies on 3.12% of the O sites, as a (111) film at -2% biaxial strain", "wanted": "its permittivity, stiffness and piezoelectric constants", "series": ["ZrO2 with n Ca on cation sites and n anion vacancies, in a cell of 32 formula units, as a (111) film at -2% strain: the number n changes", "Fluorite oxides with 2 Ca on cation sites and 2 anion vacancies, in a cell of 32 formula units, as a (111) film at -2% strain: the host changes", "ZrO2 with 2 X on cation sites and 2 anion vacancies, in a cell of 32 formula units, as a (111) film at -2% strain: the element X changes", "ZrO2 with 2 Ca on cation sites and 2 anion vacancies, in a cell of 32 formula units, as a (111) film: the strain changes"], "method": "Plane-wave PAW DFT in our DFT code, at 0 K, in a neutral periodic cell of 32 formula units, Zr30Ca2O62, with a smooth cutoff centred at 570 eV (510 in HSE06). Structures were searched with the learned potential PET-MAD, and relaxed on the forces of r²SCAN+rVV10. The cations are in one fixed quasi-random arrangement. Vacancies and guest anions are on the lowest sites that a search of each stress-free phase found. The search for the tetragonal phase leans against forms in which Hf and Zr lose their eighth bond, so such a form can lie lower. The film is a bulk cell with no surfaces, whose plane is held at this strain from the same composition's stress-free polar phase (positive is tensile). It can stretch and shear out of that plane. The other phases are clamped to that plane, each in the lowest of the orientations that fit it best. One that wasn't found may last in an orientation that fits less well. Values in r²SCAN, PBEsol and LDA are each relaxed again in that functional, on its own lattice. Gaps are between the last filled and the first empty level on four k-points that include Γ, after a search for lower electronic states, and HSE06's are on the r²SCAN+rVV10 structures. Optical permittivities and Born charges are by perturbation theory, on k-points that our DFT code refines. The ions' harmonic response, the stiffness and the Berry phases are by finite differences on the k-point (¼, ¼, ¼).", "definitions": "Permittivities are relative and at fixed strain, stiffnesses are at fixed field, and piezoelectric constants are the proper ones. All are those of one domain, with no part from moving walls, hopping defects or a change of phase. Axes 1, 2 and 3 are x, y and z, which lie along or near each cell's a, b and c. In the polar phase a is the long axis, and c points along the polarisation as counted from the fluorite structure. The tetragonal phase has a cell like the fluorite's, and its fourfold axis is that of its largest shift, which is usually a. d33f is along the normal of the film, with the plane across it clamped. A mean is a third of the trace. Stiffnesses are the slopes of the stress in the strained state, and C13 is that of σ3. The effective polar frequency is that at which one vibration with all the Born charges' strength would give the ions' part of the permittivity. The shifts are means along axis 3, for a field or a strain along it, and linearity is tested only there. Coordinations are Hoppe's effective ones.", "known_errors": ["Mean errors of r²SCAN+rVV10 against measurements at room temperature, with marks that were set beforehand: monoclinic and polar fluorites' static permittivity, 17% on 4 values (mark 25%); bulk yttria-stabilised zirconia's static permittivity, 21% on 4 values (mark 20%) and 44% on 1 change with doping, which misses; doped tetragonal and cubic films' static permittivity, 41% on 6 values (mark 25%), which misses; yttria-stabilised zirconia's optical permittivity, 9% on 1 value (mark 10%).", "For HfO2 and its alloys alone, the sizes were off by these amounts: static permittivity −31 to +145% (8 values).", "For ZrO2 and its alloys alone, the sizes were off by these amounts: static permittivity −11 to +27% (6 values); optical permittivity +9% (1 value).", "Laboratories differ by up to about half on these permittivities. Stiffnesses, piezoelectric constants, strained films and uncompensated vacancies weren't checked against measurements.", "Against denser k-meshes, in one or two doped cells, the semilocal permittivities, stiffnesses and e33 moved by 0.2% at most, and the shears' e by under 2%, but the one k-point splits tetragonal HfO2's two equal principal values by up to 6%.", "In 16 polar cells VASP, along our DFT code's patterns of shifts, differed on average by 2.9% in the ions' part of ε33, 3.7% in e33 and 0.6% in C33.", "In 3 doped hafnias, the standard deviation between two or three quasi-random arrangements was 0 to 2% in the monoclinic phase's mean static permittivity, 1 to 5% in the polar one's, 18 to 39% in the tetragonal one's and 7 to 43% in e33.", "In 5 doped zirconias, the standard deviation between two or three quasi-random arrangements was 0 to 1% in the monoclinic phase's mean static permittivity, 1 to 10% in the polar one's, 2 to 7% in the tetragonal one's and 3 to 32% in e33."], "doubts": ["Some of these results are doubtful; see the notes after them."], "phases": {"polar orthorhombic (Pca2₁)": {"not_found": "It relaxed to a structure nearer to the cubic phase. It ended 0.31 Å rms from the pure cubic phase, with 3 atoms over 0.7 Å from its sites, and 14% of the way to the polar phase."}, "tetragonal (P4₂/nmc)": {"orientation": "It has its fourfold axis at about 55° to the film's normal.", "mean_static_permittivity": {"r²SCAN+rVV10": 33.9, "r²SCAN": 37.7, "PBEsol": 38.6}, "static_permittivity_normal_to_the_film": {"r²SCAN+rVV10": 37.2, "r²SCAN": 40.0, "PBEsol": 40.8}, "static_permittivity's_principal_values": {"r²SCAN+rVV10": [25.1, 34.2, 42.5], "r²SCAN": [25.9, 39.3, 47.8], "PBEsol": [27.6, 39.8, 48.4]}, "mean_optical_permittivity": {"r²SCAN+rVV10": 4.96, "r²SCAN": 4.93, "PBEsol": 5.41}, "gap_eV": {"r²SCAN+rVV10": 4.38, "r²SCAN": 4.4, "PBEsol": 3.87, "HSE06": 5.51}, "lattice_constants_A": {"r²SCAN+rVV10": [5.117, 5.103, 5.14], "r²SCAN": [5.129, 5.117, 5.16], "PBEsol": [5.104, 5.093, 5.126]}, "share_of_Hf_and_Zr_with_eight_bonds_of_those_that_vacancies_allow": {"r²SCAN+rVV10": 0.58, "r²SCAN": 0.58, "PBEsol": 0.58}, "no_value": {"LDA": "Its stress-free polar phase wasn't found, so the film has no plane."}, "what_explains_them_in_r²SCAN+rVV10": {"angles_deg": [87.5, 88.8, 88.7], "volume_per_cation_site_A3": 33.51, "density_g_per_cm3": 5.899, "by_element": {"Ca": {"coordination": 6.9, "bond_A": 2.351, "bader_charge_e": 1.59, "mean_born_charge_e": 2.51, "shift_against_O_pm_per_MV_per_cm": 0.95}, "Zr": {"coordination": 6.8, "bond_A": 2.148, "bader_charge_e": 2.69, "mean_born_charge_e": 5.38, "shift_against_O_pm_per_MV_per_cm": 0.82}, "O": {"coordination": 3.5, "bond_A": 2.157, "bader_charge_e": -1.35, "mean_born_charge_e": -2.69}}, "mean_stress_in_the_plane_GPa": -2.8, "anions'_mean_tetragonal_shift_along_a_b_c_A": [0.08, 0.01, 0.18], "vacancies'_and_guest_anions'_sites": [{"what": "anion vacancy", "bonded_sites": ["Ca", "Zr", "Zr", "Zr"], "nearest_dopant_A": 2.1, "nearest_vacancy_A": 5.6}, {"what": "anion vacancy", "bonded_sites": ["Zr", "Zr", "Zr", "Zr"], "nearest_dopant_A": 4.3, "nearest_vacancy_A": 5.6}], "effective_polar_frequency_per_cm": 251, "ions'_part_of_the_permittivity_33": {"linear": 20.7, "between fields of ±1 MV/cm": 20.8}}}, "monoclinic (P2₁/c)": {"not_found": "It relaxed to a structure nearer to the tetragonal phase. It ended 0.21 Å rms from the pure tetragonal phase, with 1 atom over 0.7 Å from its sites, and 13% of the way to the antipolar phase."}}, "changes": {"from": "ZrO2 with Ca on 6.25% of the cation sites and compensating vacancies on 3.12% of the O sites, as a (111) film at 0% biaxial strain", "the tetragonal phase's static permittivity normal to the film, with its fourfold axis at about 55° to the film's normal": {"r²SCAN+rVV10": -0.2, "r²SCAN": 1.3, "PBEsol": 1.1, "methods_agree_on_the_sign": "too close to tell", "note": "In at least one method the other case's tetragonal cell is far from its pure phase."}}, "r²SCAN+rVV10_structure_of_the_tetragonal_phase": {"cell_A": [[10.229, 0.225, 0.216], [-0.004, 10.204, 0.216], [-0.004, 0.225, 10.278]], "fractional_positions": {"Ca": "0.9967 0.9857 0.9910; 0.2514 0.4984 0.2529", "Zr": "0.0031 0.0040 0.4966; 0.9813 0.2482 0.2522; 0.9925 0.2425 0.7366; 0.9890 0.4887 0.0084; 0.9981 0.4925 0.4887; 0.9943 0.7360 0.2414; 0.9904 0.7605 0.7459; 0.2580 0.9859 0.2684; 0.2513 0.0200 0.7417; 0.2595 0.2752 0.9821; 0.2623 0.2708 0.5005; 0.2677 0.5073 0.7392; 0.2509 0.7527 0.0197; 0.2690 0.7414 0.5038; 0.4950 0.0052 0.0044; 0.5057 0.0006 0.4969; 0.4798 0.2438 0.2398; 0.5052 0.2474 0.7487; 0.5036 0.5032 0.9995; 0.5147 0.5078 0.4990; 0.4988 0.7438 0.2399; 0.4823 0.7673 0.7663; 0.7552 0.9945 0.2536; 0.7467 0.0011 0.7418; 0.7579 0.2385 0.9929; 0.7498 0.2544 0.5022; 0.7380 0.4978 0.2464; 0.7541 0.5019 0.7505; 0.7544 0.7531 0.0006; 0.7640 0.7459 0.4969", "O": "0.0998 0.1020 0.3161; 0.1252 0.1460 0.5885; 0.1321 0.1487 0.8607; 0.1019 0.3192 0.1074; 0.1210 0.3596 0.3837; 0.1263 0.3960 0.6373; 0.1525 0.4411 0.8932; 0.1192 0.6135 0.1083; 0.1175 0.6362 0.3903; 0.1569 0.6632 0.6598; 0.1305 0.8710 0.1594; 0.1565 0.8901 0.4309; 0.0906 0.9260 0.6821; 0.0992 0.7939 0.9054; 0.3426 0.1313 0.1379; 0.3559 0.1163 0.3943; 0.3798 0.1388 0.6389; 0.3789 0.1350 0.8886; 0.3689 0.3784 0.0994; 0.3936 0.3655 0.3680; 0.3763 0.3892 0.6098; 0.3953 0.3821 0.8546; 0.3874 0.6320 0.1308; 0.3795 0.6224 0.3907; 0.4087 0.6330 0.6365; 0.3540 0.6314 0.8864; 0.3729 0.8812 0.1186; 0.4005 0.8698 0.3680; 0.3603 0.8866 0.6182; 0.3504 0.8889 0.8703; 0.6114 0.1354 0.0975; 0.6082 0.1253 0.3485; 0.6262 0.1257 0.6012; 0.6239 0.1185 0.8531; 0.6021 0.3872 0.1550; 0.6408 0.3861 0.3998; 0.6275 0.3733 0.6506; 0.6441 0.3790 0.9000; 0.6302 0.6267 0.1008; 0.6250 0.6339 0.3528; 0.6589 0.6096 0.5959; 0.6138 0.6225 0.8456; 0.6203 0.8845 0.1524; 0.6516 0.8878 0.4064; 0.6123 0.8770 0.6519; 0.6012 0.8656 0.9068; 0.8750 0.1221 0.1366; 0.8594 0.1267 0.3905; 0.8777 0.1195 0.6335; 0.8679 0.1293 0.8711; 0.8528 0.3729 0.1112; 0.8802 0.3825 0.3599; 0.8721 0.3686 0.6084; 0.8997 0.3753 0.8594; 0.8764 0.6148 0.1374; 0.8699 0.6237 0.3810; 0.9026 0.6166 0.6353; 0.8769 0.6226 0.8874; 0.8636 0.8596 0.1184; 0.9023 0.8799 0.3568; 0.8696 0.8719 0.6046; 0.8520 0.8727 0.8556"}}, "notes_on_the_results": {"doubts": ["In every method the tetragonal cell has distorted with the cell's own period, and only 58% of the Hf and Zr that could have eight bonds keep them. That can halve its permittivity."]}, "run_times": ["one phase's search with PET-MAD, and its r²SCAN+rVV10 relaxations in our DFT code, 3 runs (94 atoms): 1,178 to 1,418 s each on 4 vCPUs (AMD EPYC).", "one phase's search with PET-MAD, and its r²SCAN+rVV10 relaxations in our DFT code, 3 runs (94 atoms): 2,084 to 2,587 s each on 8 vCPUs (AMD EPYC).", "one phase's r²SCAN+rVV10 relaxations in our DFT code as a clamped film, with starts and steps from PET-MAD, 3 runs (94 atoms): 288 to 692 s each on 8 vCPUs (AMD EPYC, Intel Xeon).", "r²SCAN+rVV10 relaxations and responses to fields and strains, for 1 phase, in our DFT code (94 atoms): 1,030 s on 16 vCPUs (AMD EPYC 9755).", "the phases relaxed again in r²SCAN, in our DFT code, with steps from PET-MAD (94 atoms): 213 s on 8 vCPUs (Intel Xeon).", "r²SCAN relaxations and responses to fields and strains, for 1 phase, in our DFT code (94 atoms): 509 s on 16 vCPUs (Intel Xeon).", "the phases relaxed again in PBEsol, in our DFT code, with steps from PET-MAD (94 atoms): 58 s on 8 vCPUs (AMD EPYC).", "PBEsol relaxations and responses to fields and strains, for 1 phase, in our DFT code (94 atoms): 276 s on 16 vCPUs (AMD EPYC).", "the phases relaxed again in LDA, in our DFT code, with steps from PET-MAD (94 atoms): 298 s on 8 vCPUs (Intel Xeon).", "HSE06 single points in our DFT code, with a search for lower electronic states (94 atoms): 17 s on one H100."]}